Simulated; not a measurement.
{"material": "amorphous SiO₂/largely crystalline HfO₂ with an oxide layer of 50% La and 50% Zr", "family": "dipole layers between amorphous silica and largely crystalline hafnia", "design": {"dopant": "Zr", "codopant": "La", "share": 50}, "added_cations_1e14_per_cm2": {"La": 3.63, "Zr": 3.63}, "method": "Learned potentials made this structure. NEP89 quenched the two films, and PET-MAD relaxed them, and then, with every mass set to 25 u, melted the middle of the stack at 5000 K, held it at 3200 K for 4.5 ps, cooled it to 1400 K in 9 ps and then to 100 K, and relaxed it. r²SCAN at 500 eV (PAW, Γ point, dipole correction) then relaxed it for up to 12 steps, towards 0.12 eV/Å. Atoms tagged 0 stayed where the potentials put them, and those tagged 2 moved as one body. The undoped stacks' and crystalline oxides' values were calculated beforehand in the DFT code, with the same PAW files. A threshold shift is the vacuum step of a blank, which is the same stack with a layer of HfO₂, less this stack's.", "check_against_measurements": "This method missed its check: for six elements, differences between mean shifts were 0.32 V off, where 0.25 was allowed and predicting no change gives 0.44. That supports a large change's direction, and not its size. The other quantities are unchecked. No measured shift was compared for Zr.", "limits": "There is no silicon channel, gate metal or fixed charge, and the layer was put at the interface by hand. The potentials have no explicit long-range electrostatics. PET-MAD's energies favour large dipoles more than r²SCAN's do, so it probably exaggerates differences between layers. The slab's free faces can set its gap. The melt's height is fixed by an assumed volume for each oxide, which the added thickness mostly repeats.", "note": "This is one small glass. Its step scatters from glass to glass by 0.6 to 1.2 V, depending on the layer, so only the mean of many is a prediction. A state's shares are as the DFT code divides it among the atoms, and another division would give other shares.", "zero_of_the_shifts": "The blank only adds HfO₂ to HfO₂, which should shift nothing, yet its vacuum step lies 0.26 ± 0.05 V from that of the stack with no layer, for an unknown cause. So the zero of these shifts is unsure by about that much, and those from the blank were mostly more negative than the measured ones.", "threshold_shift_of_all_cells_V": {"mean": -0.437, "standard_error": 0.067, "cells": 128, "mean_from_the_stack_with_no_layer": -0.173}, "r2SCAN": {"vacuum_step_hafnia_less_silica_eV": 0.547, "slab_gap_eV": 3.475, "highest_filled_state_shares": {"O": 0.94, "Si": 0.0, "Hf": 0.06, "La": 0.0, "Zr": 0.0}, "lowest_empty_state_shares": {"O": 0.67, "Si": 0.21, "Hf": 0.0, "La": 0.1, "Zr": 0.02}, "threshold_shift_V": -1.942, "largest_force_left_eV_per_angstrom": 0.118, "dopants": {"La": {"effective_coordination_number": 4.43, "oxygen_bond_angstrom": 2.383, "share_of_its_oxygens_on_Si": 0.62, "share_of_its_oxygens_on_Hf": 0.38}, "Zr": {"effective_coordination_number": 5.33, "oxygen_bond_angstrom": 2.077, "share_of_its_oxygens_on_Si": 0.33, "share_of_its_oxygens_on_Hf": 0.62}}, "Si_O_Si_bridges": 41, "oxygens_on_one_Si": 14, "O_O_bonds": 0}, "structure_from_the_learned_potentials": {"cell_angstrom": [10.5, 10.5, 29.0], "elements": "O O Si O Si O O O O O Si Si O O O O O O O Si O O Si O O O O O Si O O O O Si O Si O Si O O Si O O O Si O O O Si O Si Si Si Si Si O O O O O O O O O Si Si Si Si O Si O Si O O O Hf O O O O O O O Hf Hf O O O O O Hf Hf O O O O O O Hf Hf O O Hf O Hf O O Hf Hf O Hf Hf O O Hf O Hf O O Hf O O O O O O Hf O Hf O O Hf O O O Hf O Hf Hf O O Hf Hf O La La O Zr O O Zr Zr O La O O O La O O O O O O O Zr", "tags": "1110110010000111110001001100101010111010100110110100000000110000011111112122121211122221112122111121111112211221122212222121222211221112112221121111111111111111111111", "positions_angstrom": [[3.214, 8.847, 16.372], [10.199, 4.692, 9.296], [1.077, 0.566, 8.914], [2.556, 7.418, 8.495], [3.196, 7.954, 15.023], [0.106, 1.184, 12.587], [2.048, 0.667, 7.668], [3.734, 3.728, 5.735], [1.308, 9.612, 9.593], [0.396, 8.59, 7.451], [4.088, 7.032, 8.145], [5.14, 9.681, 6.616], [4.251, 5.845, 7.058], [4.772, 0.323, 12.766], [4.19, 8.477, 13.857], [1.057, 3.461, 11.709], [0.069, 7.333, 9.566], [0.827, 5.889, 11.483], [7.866, 5.01, 7.346], [4.957, 4.532, 6.419], [5.914, 10.472, 7.818], [10.102, 0.91, 8.308], [1.022, 4.642, 8.308], [4.654, 8.32, 7.355], [5.742, 0.374, 15.303], [6.654, 8.628, 9.955], [7.579, 8.41, 7.646], [7.849, 2.363, 8.085], [0.329, 2.086, 11.262], [9.134, 9.117, 5.574], [3.639, 3.134, 19.564], [1.551, 3.405, 7.397], [7.118, 4.34, 9.741], [1.189, 8.236, 8.799], [7.949, 0.117, 9.443], [10.166, 5.983, 10.322], [4.629, 8.477, 11.378], [7.139, 3.821, 8.165], [3.286, 5.022, 12.046], [9.204, 5.132, 5.203], [2.001, 4.73, 11.184], [6.347, 9.361, 5.54], [3.873, 10.435, 5.943], [2.165, 4.774, 9.514], [7.494, 7.769, 15.265], [7.524, 7.031, 5.459], [6.324, 6.427, 11.43], [1.374, 1.561, 10.132], [2.306, 0.413, 6.085], [2.48, 9.641, 12.107], [7.704, 5.474, 5.797], [7.001, 9.549, 8.641], [0.225, 5.644, 5.59], [2.143, 3.384, 5.855], [7.676, 8.526, 6.021], [5.615, 3.677, 7.636], [6.231, 4.824, 5.391], [2.024, 1.841, 5.351], [4.9, 6.649, 9.435], [9.348, 2.14, 10.474], [0.423, 7.21, 5.134], [0.58, 5.734, 7.184], [1.295, 9.807, 5.419], [1.266, 4.502, 5.026], [0.193, 8.676, 5.859], [5.591, 7.546, 10.554], [7.335, 5.105, 11.178], [8.799, 1.471, 9.083], [8.761, 5.959, 11.094], [7.302, 0.256, 15.409], [3.646, 1.409, 16.618], [4.006, 9.437, 12.544], [9.117, 6.865, 22.14], [7.915, 1.412, 16.382], [7.367, 9.618, 23.913], [5.62, 8.329, 23.533], [4.049, 0.207, 20.294], [2.121, 4.345, 21.95], [3.831, 5.539, 20.353], [3.871, 1.935, 23.972], [8.864, 2.573, 18.902], [2.352, 0.614, 14.485], [0.035, 4.419, 15.34], [9.123, 3.087, 23.538], [0.369, 0.501, 22.439], [5.625, 4.337, 21.953], [0.373, 1.935, 23.967], [0.166, 10.056, 15.268], [3.561, 8.302, 19.331], [9.087, 7.653, 14.95], [9.118, 8.33, 23.532], [9.097, 9.126, 19.882], [3.864, 9.62, 23.908], [7.368, 7.178, 23.96], [2.189, 0.748, 18.61], [9.208, 10.481, 18.302], [5.73, 0.076, 18.252], [7.354, 5.212, 20.099], [7.369, 5.746, 22.433], [5.57, 9.217, 19.764], [5.707, 7.935, 18.146], [2.253, 5.796, 18.15], [7.28, 6.642, 18.379], [0.292, 0.263, 20.339], [0.381, 5.225, 17.153], [3.866, 7.18, 23.959], [3.869, 4.375, 23.905], [2.04, 4.443, 19.81], [1.977, 0.169, 16.521], [0.364, 9.621, 23.904], [3.867, 5.748, 22.433], [0.254, 1.672, 18.847], [7.386, 0.167, 20.266], [7.373, 1.933, 23.974], [3.87, 0.501, 22.445], [0.371, 4.376, 23.901], [5.386, 4.308, 19.8], [5.623, 9.588, 21.955], [2.12, 6.868, 22.135], [5.623, 3.084, 23.54], [2.122, 1.616, 22.151], [0.345, 8.226, 20.128], [5.619, 6.862, 22.143], [0.355, 5.547, 20.303], [2.116, 9.591, 21.95], [9.121, 4.34, 21.95], [2.122, 3.087, 23.536], [5.622, 1.612, 22.158], [1.866, 9.383, 19.772], [0.461, 2.979, 20.387], [9.12, 1.616, 22.154], [7.37, 0.499, 22.446], [3.74, 6.514, 15.568], [9.099, 5.265, 18.073], [6.036, 2.597, 18.882], [2.118, 8.332, 23.529], [4.627, 3.277, 14.268], [7.483, 1.17, 18.462], [0.368, 5.75, 22.428], [7.374, 4.374, 23.908], [9.113, 9.591, 21.953], [9.343, 4.282, 19.883], [9.97, 8.684, 16.684], [0.369, 7.18, 23.955], [7.915, 9.313, 12.388], [5.083, 5.294, 13.621], [7.3, 8.027, 20.061], [4.19, 1.434, 18.614], [1.768, 7.989, 14.202], [1.009, 3.611, 18.174], [4.267, 1.407, 14.535], [0.952, 9.836, 13.319], [8.103, 0.438, 13.996], [9.861, 2.089, 14.989], [5.397, 5.458, 18.17], [7.653, 9.265, 16.042], [0.531, 7.011, 16.313], [0.131, 6.385, 13.946], [10.001, 8.67, 12.548], [1.055, 9.261, 17.768], [6.816, 7.884, 13.812], [7.092, 4.328, 12.526], [0.507, 1.581, 16.761], [8.875, 7.889, 18.14], [7.038, 6.608, 16.251], [3.914, 6.942, 17.77]]}, "structure_after_r2SCAN": {"cell_angstrom": [10.5, 10.5, 29.0], "elements": "O O Si O Si O O O O O Si Si O O O O O O O Si O O Si O O O O O Si O O O O Si O Si O Si O O Si O O O Si O O O Si O Si Si Si Si Si O O O O O O O O O Si Si Si Si O Si O Si O O O Hf O O O O O O O Hf Hf O O O O O Hf Hf O O O O O O Hf Hf O O Hf O Hf O O Hf Hf O Hf Hf O O Hf O Hf O O Hf O O O O O O Hf O Hf O O Hf O O O Hf O Hf Hf O O Hf Hf O La La O Zr O O Zr Zr O La O O O La O O O O O O O Zr", "tags": "1110110010000111110001001100101010111010100110110100000000110000011111112122121211122221112122111121111112211221122212222121222211221112112221121111111111111111111111", "positions_angstrom": [[2.867, 8.58, 16.391], [10.206, 4.694, 9.29], [1.065, 0.576, 8.905], [2.556, 7.418, 8.495], [2.978, 7.771, 14.996], [0.035, 1.064, 12.529], [2.048, 0.667, 7.668], [3.734, 3.728, 5.735], [1.284, 9.621, 9.569], [0.396, 8.59, 7.451], [4.088, 7.032, 8.145], [5.14, 9.681, 6.616], [4.251, 5.845, 7.058], [4.424, 0.294, 12.706], [3.952, 8.504, 13.939], [1.009, 3.422, 11.719], [0.082, 7.311, 9.569], [0.913, 5.859, 11.472], [7.866, 5.01, 7.346], [4.957, 4.532, 6.419], [5.914, 10.472, 7.818], [10.112, 0.945, 8.27], [1.022, 4.642, 8.308], [4.654, 8.32, 7.355], [5.42, 0.099, 15.231], [6.515, 8.687, 9.923], [7.579, 8.41, 7.646], [7.849, 2.363, 8.085], [0.298, 2.033, 11.265], [9.134, 9.117, 5.574], [3.245, 2.813, 19.483], [1.551, 3.405, 7.397], [7.137, 4.347, 9.724], [1.189, 8.236, 8.799], [7.994, 0.085, 9.385], [10.223, 5.959, 10.351], [4.628, 8.346, 11.508], [7.139, 3.821, 8.165], [3.336, 4.858, 11.99], [9.204, 5.132, 5.203], [2.015, 4.645, 11.172], [6.347, 9.361, 5.54], [3.873, 10.435, 5.943], [2.171, 4.725, 9.501], [7.131, 7.416, 15.243], [7.524, 7.031, 5.459], [6.504, 6.504, 11.31], [1.363, 1.56, 10.128], [2.306, 0.413, 6.085], [2.302, 9.35, 12.017], [7.704, 5.474, 5.797], [7.001, 9.549, 8.641], [0.225, 5.644, 5.59], [2.143, 3.384, 5.855], [7.676, 8.526, 6.021], [5.615, 3.677, 7.636], [6.231, 4.824, 5.391], [2.024, 1.841, 5.351], [4.861, 6.619, 9.449], [9.34, 2.152, 10.448], [0.423, 7.21, 5.134], [0.58, 5.734, 7.184], [1.295, 9.807, 5.419], [1.266, 4.502, 5.026], [0.193, 8.676, 5.859], [5.556, 7.531, 10.547], [7.361, 5.082, 11.165], [8.803, 1.462, 9.07], [8.86, 5.818, 11.197], [6.975, -0.055, 15.335], [3.304, 1.13, 16.586], [3.817, 9.327, 12.545], [8.716, 6.508, 22.061], [7.595, 1.085, 16.313], [6.966, 9.26, 23.835], [5.219, 7.972, 23.455], [3.659, -0.142, 20.222], [1.72, 3.988, 21.872], [3.434, 5.213, 20.254], [3.47, 1.578, 23.894], [8.476, 2.214, 18.863], [2.063, 0.371, 14.447], [-0.28, 4.155, 15.274], [8.722, 2.729, 23.459], [-0.032, 0.144, 22.361], [5.224, 3.98, 21.875], [-0.028, 1.578, 23.888], [-0.117, 9.746, 15.157], [3.2, 7.968, 19.271], [8.67, 7.46, 14.663], [8.717, 7.972, 23.454], [8.737, 8.794, 19.808], [3.463, 9.262, 23.829], [6.967, 6.82, 23.882], [1.814, 0.417, 18.544], [8.82, 10.137, 18.198], [5.351, -0.261, 18.178], [6.968, 4.866, 20.043], [6.968, 5.389, 22.355], [5.204, 8.882, 19.689], [5.364, 7.602, 18.066], [1.867, 5.476, 18.031], [6.949, 6.302, 18.36], [-0.113, -0.092, 20.25], [-0.001, 4.958, 17.107], [3.465, 6.822, 23.881], [3.468, 4.017, 23.827], [1.652, 4.114, 19.735], [1.645, -0.13, 16.46], [-0.037, 9.263, 23.826], [3.466, 5.391, 22.355], [-0.127, 1.338, 18.775], [7.004, -0.177, 20.179], [6.972, 1.576, 23.896], [3.468, 0.144, 22.367], [-0.03, 4.019, 23.823], [4.999, 3.974, 19.728], [5.222, 9.23, 21.877], [1.718, 6.51, 22.057], [5.222, 2.726, 23.462], [1.721, 1.258, 22.073], [-0.018, 7.882, 20.04], [5.218, 6.504, 22.065], [-0.032, 5.203, 20.228], [1.715, 9.234, 21.871], [8.72, 3.983, 21.872], [1.721, 2.73, 23.457], [5.221, 1.255, 22.08], [1.492, 9.046, 19.707], [0.097, 2.627, 20.316], [8.718, 1.258, 22.075], [6.969, 0.141, 22.368], [3.551, 6.327, 15.499], [8.714, 4.948, 18.033], [5.654, 2.259, 18.833], [1.717, 7.974, 23.451], [4.421, 3.082, 14.379], [7.097, 0.836, 18.394], [-0.033, 5.393, 22.35], [6.972, 4.016, 23.83], [8.712, 9.233, 21.875], [8.966, 3.925, 19.815], [9.588, 8.456, 16.615], [-0.032, 6.823, 23.877], [7.747, 8.745, 12.538], [4.991, 5.071, 13.7], [6.941, 7.686, 19.997], [3.821, 1.106, 18.576], [1.572, 7.736, 14.15], [0.546, 3.316, 18.111], [3.969, 1.215, 14.544], [0.78, 9.61, 13.234], [7.8, 0.086, 13.935], [9.539, 1.811, 14.922], [5.046, 5.126, 18.106], [7.28, 8.937, 15.977], [0.07, 6.741, 16.194], [-0.087, 6.14, 13.91], [9.894, 8.415, 12.441], [0.66, 8.965, 17.687], [6.302, 7.401, 13.874], [7.019, 4.3, 12.484], [0.155, 1.269, 16.689], [8.533, 7.569, 18.057], [6.82, 6.225, 16.234], [3.583, 6.61, 17.741]]}, "run_times": ["melt and quench of 2 cells with the learned potential PET-MAD, 64 runs (166 atoms): 2,901 to 5,282 s each on 4 vCPUs (AMD EPYC, Intel Xeon).", "r²SCAN relaxation, 128 runs (166 atoms): 140 to 1,942 s each on 16 vCPUs (AMD EPYC, Intel Xeon).", "HSE06 single point, 4 runs (166 atoms): 425 to 568 s each on 16 vCPUs (AMD EPYC)."]}